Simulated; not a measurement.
{"formula": "ZnMnSn2O6", "space_group": "R3", "property": "Bader charges", "method": {"name": "r²SCAN+U (U = 1.7 eV on Mn), with Bader's analysis of the density", "program": "our DFT code", "known_error": "In our tests on over 100 crystals, our DFT code's and VASP's mean charges of an element differed by 0.01 e in the median, and by about 0.3 e at most, in perchlorates, where our DFT code's match a calculation with all the electrons."}, "notes": ["A Bader charge is not an oxidation state: in a salt it's usually smaller, and in an alloy it also counts how the atoms share the space.", "Our own script averages the atoms' charges, and gives any maximum of the density on a bond between two like atoms of a non-metal or metalloid to those atoms.", "The values leave out spin–orbit coupling.", "The remaining notes are on the crystal's structure and ground state.", "In our tests on oxides of divalent Mn or Ni, the gap in r²SCAN with a U was mostly too narrow, by up to 1.8 eV.", "r²SCAN+U can choose the wrong magnetic order, or give one to a crystal that really has none."], "values": {"mean_charges_e": {"Zn": 1.38, "Mn": 1.55, "Sn": 2.52, "O": -1.33}, "mean_basin_volumes_Å3": {"Zn": 9.5, "Mn": 10.3, "Sn": 10.2, "O": 12.9}}, "structure": {"cell": {"a": 5.34, "c": 14.278}, "sites": [["Zn", "3a", 0, 0, 0], ["Mn", "3a", 0, 0, 0.2718], ["Sn", "3a", 0, 0, 0.4848], ["Sn", "3a", 0, 0, 0.786], ["O", "9b", 0.0058, 0.6978, 0.3885], ["O", "9b", 0.0453, 0.3595, 0.5493]], "relaxed_in": "r²SCAN+U (U = 1.7 eV on Mn)", "starting_structure": "a calculated one, made by putting other elements into a structure from the Materials Project or the Crystallography Open Database and relaxing it with the learned potential PET-OMat"}, "ground_state": {"method": "r²SCAN+U", "program": "our DFT code", "energy_above_hull_meV_per_atom": 33, "magnetic_order": "antiferromagnetic"}, "run_times": {"this_property": ["Our DFT code, r²SCAN+U single point with Bader charges (20 atoms, 200 k-points, spin-polarised): 86 s on 16 vCPUs (AMD EPYC)."]}}